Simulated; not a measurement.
{"formula": "LiVOsSi", "space_group": "F-43m", "property": "refractive index and optical absorption", "method": {"name": "r²SCAN by independent particles, moved to HSE06's gap, without excitons, local fields, phonons or spin–orbit coupling", "program": "dft", "known_error": "In our tests on 54 crystals with direct gaps over 1.2 eV, it missed the refractive index measured below the gap by 3% on average, while Abbe numbers were about a quarter too high, and absorption near the edge was often only half the measured."}, "notes": ["If p, d or f levels of Os form a band edge, spin–orbit coupling mixes them, which can brighten a weak or forbidden transition, though not one that parity forbids.", "The onsets share the error of HSE06's gap. In our tests on 13 compounds of Ru, Rh or Os without moments, to which it gave under 2.3 eV, HSE06's gap was always wider than the measured one, by 0.35 eV on average.", "Coordinates of k are in the reciprocal axes of the conventional cell.", "The remaining notes are on the crystal's structure and ground state.", "In an intermetallic compound, boride, carbide or silicide of a transition metal, the gap in r²SCAN can be too wide as well as too narrow."], "caution": "Some of these results are doubtful; see the notes after them.", "values": {"refractive_index_at_long_wavelengths": 4.98, "electronic_permittivity": 24.8, "refractive_index_at_589_nm": 5.61, "abbe_number": null, "onset_of_direct_absorption_at_1_per_μm_eV": 1.54, "onset_above_band_gap_eV": 0.63, "onset_of_direct_absorption_at_10_per_μm_eV": 1.56, "direct_absorption_at_589_nm_per_μm": 90, "efficiency_of_an_ideal_solar_cell_0.5_μm_thick_by_direct_absorption_percent": 15.4}, "structure": {"cell": {"a": 5.847}, "sites": [["Li", "4a", 0, 0, 0], ["V", "4c", 0.25, 0.25, 0.25], ["Os", "4b", 0.5, 0.5, 0.5], ["Si", "4d", 0.75, 0.75, 0.75]], "relaxed_in": "r²SCAN", "starting_structure": "a calculated one from the Open Quantum Materials Database"}, "ground_state": {"method": "r²SCAN", "program": "dft", "energy_above_hull_meV_per_atom": 0, "magnetic_order": "none"}, "notes_on_the_results": {"notes": ["Every transition is moved up by 0.44 eV, which makes the least direct gap 1.54 eV, as in HSE06. The band gap in HSE06 is 0.91 eV, and without phonons nothing is absorbed between the two.", "The transition across r²SCAN's least direct gap, at a point near k = (0.8, 0.46, 0), is weak: its Kane energy 2|p|²/m is 0.91 eV, as a mean over polarisations. No transition at that point up to 3.0 eV higher has a mean Kane energy of 1 eV. But absorption is strong just above that gap, so the transition across the least direct gap doesn't describe the edge.", "Up to 9 eV, the mean ε₂, smoothed by 0.1 eV, has peaks of 45 at 2.0 eV, 21 at 4.2 eV and 12 at 7.4 eV.", "Light of 589 nm lies above the direct gap, so the index there is the real part of a complex one, which we haven't tested and which can change fast with the wavelength. The index doesn't rise from 656 nm to 486, where it is 6.24 and 3.42, so it has no Abbe number.", "Sunlight (AM1.5G) offers 52.1 mA/cm² above the band gap of 0.91 eV, of which a film 500 nm thick on a mirror, with no reflection at its front, absorbs 27.6 by direct transitions. With only the radiative loss of a perfect absorber with that gap, a film's efficiency would be 15.4%. With so indirect a gap a real film also absorbs with a phonon's help, as silicon does, and could be far more efficient.", "Spin–orbit coupling, which is left out, narrows the least direct gap by 0.21 eV, and may move the onsets by as much."]}, "run_times": {"this_property": ["HSE06 single point with band energies (4 atoms, 7×7×7 k-mesh, bands at 7 k-points): 13 s on 16 vCPUs (AMD EPYC).", "r²SCAN single point with independent-particle optics (4 atoms, 9×9×9 k-mesh, 40 bands, k·p interpolation between the k-points): 9 s on 4 vCPUs (AMD EPYC).", "r²SCAN single point with independent-particle optics (4 atoms, 9×9×9 k-mesh, 1 k-point for the optics, 16 empty bands): 6 s on 4 vCPUs (AMD EPYC).", "Together these used 4.5 vCPU-minutes."]}}